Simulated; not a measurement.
{"formula": "Zr2Co3Ge", "space_group": "P6_3/mmc", "property": "orbital make-up of the electronic states", "method": {"name": "r²SCAN, with Löwdin's projections of the states", "program": "our DFT code", "known_error": "In our tests on 61 crystals, our DFT code and VASP agreed within 0.05 eV on a centre and 1 point on a share nine times in ten, but another choice of orbitals often changes a share by 10 to 60% of itself, and typically moves a centre by 0.1 eV, or by 0.3 for an early metal's d and 0.7 for a metal's p."}, "notes": ["Our DFT code projects the states on free atoms' orbitals, made orthogonal by Löwdin's method, and our own script averages over energy, so counts and shares are approximate.", "A shell's centre is the mean energy of the middle 80% of its filled states, over all its element's atoms, and its marks are the means around their 10% and 90% points. Its count includes its share of the bonds, so a formally empty shell has one too.", "Energies are from the Fermi level, and states are counted down to −12 eV, or −17 for Zr 4d, Ge 4s and Ge 4p. A shell may have gaps between its marks, so its centre is a mean and needn't be a level. Weight in a distant band can pull a mark far out, and the centre too.", "Densities of states are of both spins, and are converged to about 5%, except beside narrow peaks and in dips. Those at the Fermi level are averaged over about 0.1 eV, so beside a steep edge they take in its tail.", "The rest of the states lies in shells that aren't named, such as most elements' outer s, or in no orbital, as between the atoms. Most metals' empty p shells aren't projected on, so their neighbours' counts and shares take in part of that weight.", "The remaining notes are on the crystal's structure and ground state.", "r²SCAN puts the magnetic metals Cr, Fe and Co too low in energy beside many of their compounds, so one that has been made can seem unstable, most of all where that element is among its competing phases."], "caution": "The crystal's structure or ground state is in some doubt; see the notes after the results.", "structure": {"cell": {"a": 5.037, "c": 7.701}, "sites": [["Zr", "4f", "1/3", "2/3", 0.0624], ["Co", "6h", 0.8288, 0.6576, 0.25], ["Ge", "2a", 0, 0, 0]], "relaxed_in": "r²SCAN", "starting_structure": "a calculated one from the Open Quantum Materials Database"}, "values": {"filled_shells": {"Zr 4d": {"electrons_per_atom": 3.2, "centre_eV": -2.47, "lower_mark_eV": -5.1, "upper_mark_eV": -0.6}, "Co 3d": {"electrons_per_atom": 7.9, "centre_eV": -1.84, "lower_mark_eV": -3.5, "upper_mark_eV": -0.5}, "Ge 4s": {"electrons_per_atom": 1.4, "centre_eV": -9.78, "lower_mark_eV": -10.7, "upper_mark_eV": -4.9}, "Ge 4p": {"electrons_per_atom": 3.2, "centre_eV": -3.98, "lower_mark_eV": -6.0, "upper_mark_eV": -1.2}}, "states_at_the_fermi_level_per_eV_per_atom": 0.75, "mean_states_per_eV_per_atom_in_ranges_from_the_fermi_level": {"−1.5 to 0 eV": 1.29, "−0.3 to 0 eV": 0.91, "0 to 0.3 eV": 0.7, "0 to 1.5 eV": 0.98}, "shares_at_the_fermi_level_percent": {"Co 3d": 56, "Zr 4d": 27, "Ge 4p": 6, "the rest": 10}, "states_at_the_fermi_level_per_eV_per_atom_of_its_element": {"Zr 4d": 0.6, "Co 3d": 0.85, "Ge 4s": 0.017, "Ge 4p": 0.29}}, "ground_state": {"method": "r²SCAN", "program": "our DFT code", "energy_above_hull_meV_per_atom": 95, "magnetic_order": "antiferromagnetic", "kind_of_order_is_decided_in_this_method": false}, "notes_on_the_results": {"notes": ["Within 1.5 eV of the Fermi level the density of states, per eV and atom and averaged over about 0.1 eV, is highest (1.82) at the lower end of that range. Within 1.5 eV of the Fermi level it is lowest (0.51) at the upper end of that range.", "The remaining notes are on the crystal's structure and ground state.", "The magnetic order is undecided, since the lowest states are too close to rank with confidence. DFT often gives a metal weak moments that the real one lacks, so this one's may not be real."]}, "run_times": {"this_property": ["Our DFT code, r²SCAN single point with density of states (24 atoms, 140 k-points, 936-point k-mesh for the density of states, spin-polarised): 1.8 min on 16 vCPUs (AMD EPYC)."]}}